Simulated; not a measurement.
{"material": "amorphous ZrSiO₄", "defect": "interstitial Na", "method": "These results are calculated by density functional theory, in the hybrid HSE06 unless a key names another functional. The film is modelled by 6 periodic cells, with no surface, which were chosen from 8 for a low energy, a wide gap and few dangling bonds. First the learned potential PET-MAD-S 1.6 quenched them from the melt at about 70 K/ps, with springs to keep hot anions from pairing. r²SCAN then aged each by keeping whichever of over 100 local disturbances lowered it, and r²SCAN+rVV10 relaxed it to zero stress. Plain r²SCAN then relaxed its atoms once more. Each site is a random hollow of a cell. The film only relaxes about the defect, and isn't melted or annealed with it, so an impurity that was there during growth may be bonded otherwise. The search can move the defect by a bond or more, and to another place at each charge. Our plane-wave PAW DFT code relaxed each charge at fixed volume and spin, first in r²SCAN (500 eV) from distorted starts and from the neighbouring charges' structures, and then in HSE06 (450 eV) from the best of those, at Γ. Spin–orbit coupling and zero-point motion are left out. Charged cells have Kumagai and Oba's correction, and vertical levels that of Gake et al., both in our own code, with the film's dielectric constants from perturbation theory in r²SCAN, at Γ in one to three of its cells.", "known_error": "In our tests, mostly on vacancies, H and main-group guests in oxides and nitrides, a site's thermodynamic level in HSE06 moved by 0.05 eV in VASP at the same structures (root mean square), by 0.2 in a cell four times as large, and by 0.2 with 60% more starts, which moved a mean of six sites by 0.1. Most hardly moved, and a few by 1 eV or more. Those starts moved HSE06's vertical levels by 0.4 eV, and formation energies in both HSE06 and r²SCAN by 0.2, apart from two sites in Si₃N₄. Where we compared them, HSE06's gaps of such cells lay from about 1.5 eV under measured ones (SiO₂ and AlN) to about 1 over (Nb₂O₅), so whether a level near an edge is in a real film's gap isn't settled.", "check_against_measurements": "In HSE06, eleven vertical levels in amorphous oxides were 0.9 eV from measured absorption, photoemission and detrapping energies (root mean square), which misses our bar of 0.6, though an absorption also has the attraction that these leave out. The error in a change was 1.2 eV, against 2.1 for predicting none. HSE06's thermodynamic levels in two silicate glasses failed against redox potentials in melts: under 80% of pairs were in order, and changes were worse than predicting none. A melt compensates each charge and these cells don't, and the errors follow the defect's charge, by about 1 eV for each unit.", "definitions": "A level is the Fermi level at which two relaxed charges are equal in energy, whatever barrier lies between them. A vertical level keeps the atoms of its first charge, and has no attraction between electron and hole. Each method's edges are its own highest filled and lowest empty levels of the same cell with nothing added. They can be tail states, and they and the film's own traps can lie on the miscoordinated atoms that a fast quench leaves. U is the level at which a charge gains an electron less that at which it loses one. It is given only at sites where every carrier is on or beside the defect, and the spin on the Na changes in both steps with no bond between anions made or broken, so its mean needn't be the difference of the mean levels. A carrier counts as spread if under about half of it lies in a sphere of 15 atoms' volume. So small a cell can't hold a shallow, hydrogen-like state. A state with no unpaired electron is spin-restricted. Each method has its own state of each charge, which is the lowest that it found, except that one with a spread carrier has to be 0.7 eV lower to count, and one with a carrier trapped elsewhere 0.5 eV. Charges that weren't tried can be lower, as the film itself can trap further carriers. A bond is any contact within 0.45 Å of the covalent radii's sum that no third atom bridges at over 80°. Formation energies have the Fermi level at the method's own valence edge, and exchange atoms with bcc Na. They leave out what the glass itself gained, where undoing the defect shows a gain. If the Na held all the change, its formal valence would be the charge. An atom's spin or share is that in its Voronoi cell.", "charges_tried": ["+1", "0"], "site": "2 of 6", "place_angstrom": [2.95, 5.45, 8.41], "the_host_cells_atoms_by_number_of_bonds_in_r2scan": {"O": {"2": 32, "3": 39, "4": 1}, "Si": {"4": 18}, "Zr": {"5": 3, "6": 7, "7": 8}}, "structure_before_relaxing_made_from_the_r2scan_host": {"lattice_angstrom": [[11.028, 0.114, 0.381], [0.112, 11.26, 0.017], [0.367, 0.01, 11.612]], "positions_angstrom": {"O1": [5.9, 6.84, 2.68], "O2": [11.51, 11.15, 10.94], "O3": [-0.08, 6.08, 7.48], "O4": [7.45, 10.49, 5.19], "O5": [1.99, 9.55, 8.91], "O6": [4.42, 2.88, 4.65], "O7": [8.17, 1.47, 6.29], "O8": [6.18, 8.03, 11.2], "O9": [11.1, 9.07, 1.96], "O10": [3.85, 5.33, 5.72], "O11": [1.14, 10.84, 6.61], "O12": [5.14, 4.31, 2.47], "O13": [6.89, -0.25, 10.3], "O14": [5.23, 5.64, 10.82], "O15": [6.33, 10.91, 7.71], "O16": [4.76, 4.67, 8.41], "O17": [9.39, 10.22, 3.48], "O18": [1.28, 6.15, 5.4], "O19": [2.7, 10.31, 11.41], "O20": [9.18, 3.65, 7.45], "O21": [5.06, 1.32, 9.52], "O22": [7.92, 8.37, 1.56], "O23": [2.5, 5.04, 3.43], "O24": [4.96, 10.0, 1.11], "O25": [2.21, 4.19, 0.99], "O26": [0.69, 2.37, -0.25], "O27": [0.73, 9.95, 4.07], "O28": [0.64, 6.53, 1.48], "O29": [8.57, 1.56, 2.5], "O30": [10.12, 5.06, 4.32], "O31": [0.73, 7.97, 10.87], "O32": [3.21, 3.15, 10.12], "O33": [4.71, 0.4, 5.49], "O34": [3.58, 7.67, 10.35], "O35": [8.69, 6.06, 6.06], "O36": [5.48, 9.4, 3.85], "O37": [2.67, 9.38, 2.21], "O38": [9.8, 10.63, 6.08], "O39": [6.49, 1.42, 3.72], "O40": [2.38, 7.22, 7.5], "O41": [5.49, 8.11, 7.44], "O42": [6.31, 1.74, 0.93], "O43": [1.35, 2.84, 3.07], "O44": [0.28, 8.41, 6.22], "O45": [6.96, 8.01, 5.37], "O46": [8.93, 7.3, 3.62], "O47": [3.3, 7.43, 4.28], "O48": [8.22, 8.9, 7.86], "O49": [6.65, 3.68, 10.05], "O50": [3.56, 2.24, 7.54], "O51": [9.72, -0.35, 8.96], "O52": [9.34, 9.4, 11.16], "O53": [7.37, 5.11, 3.98], "O54": [0.77, 3.35, 5.64], "O55": [2.47, 0.75, 9.19], "O56": [6.58, 3.38, 6.86], "O57": [9.16, 0.73, 11.39], "O58": [6.99, 6.0, 8.78], "O59": [2.14, 1.23, 4.93], "O60": [10.07, 3.92, 1.77], "O61": [9.07, 3.21, 11.47], "O62": [11.26, 11.65, 2.22], "O63": [9.76, 5.94, 11.79], "O64": [7.19, 10.71, 2.08], "O65": [4.05, 1.13, 2.92], "O66": [3.71, 9.79, 6.68], "O67": [3.67, 7.16, 1.07], "O68": [7.88, 1.68, 8.68], "O69": [7.44, 4.88, 1.45], "O70": [4.62, 10.0, 9.46], "O71": [3.1, 1.89, 0.81], "O72": [10.48, 1.61, 4.68], "Si73": [2.78, 5.98, 4.74], "Si74": [9.98, 10.76, 10.54], "Si75": [8.7, 5.94, 4.43], "Si76": [4.84, 7.13, 11.24], "Si77": [7.92, 2.66, 7.37], "Si78": [7.03, 1.06, 2.18], "Si79": [4.93, 1.39, 4.27], "Si80": [2.52, 2.94, 11.58], "Si81": [6.42, 5.31, 2.64], "Si82": [0.9, 2.18, 4.51], "Si83": [8.86, 4.54, 0.78], "Si84": [5.93, 5.01, 9.49], "Si85": [1.97, 10.68, 10.0], "Si86": [0.98, 7.07, 6.77], "Si87": [5.77, 11.04, 9.24], "Si88": [3.6, 1.94, 9.15], "Si89": [0.27, 9.91, 5.64], "Si90": [10.96, 10.26, 3.03], "Zr91": [4.66, 3.81, 6.65], "Zr92": [7.49, 2.06, 10.69], "Zr93": [2.79, 0.36, 6.58], "Zr94": [4.33, 8.17, 2.81], "Zr95": [1.81, 8.16, 0.52], "Zr96": [3.41, 11.06, 1.43], "Zr97": [10.44, 4.83, 6.52], "Zr98": [10.13, 1.74, 1.04], "Zr99": [8.72, 0.71, 4.54], "Zr100": [6.85, 9.54, 0.31], "Zr101": [3.47, 3.27, 2.59], "Zr102": [7.64, 8.94, 3.62], "Zr103": [0.59, 4.82, 2.38], "Zr104": [3.64, 8.48, 8.39], "Zr105": [9.83, 7.77, 0.8], "Zr106": [5.68, 9.64, 5.95], "Zr107": [8.45, 10.87, 7.6], "Zr108": [7.38, 7.28, 7.28], "Na109": [2.95, 5.45, 8.41]}}, "gap_in_hse06_ev": 5.5, "gap_in_r2scan_ev": 4.24, "levels": [{"charges": "+1/0", "above_valence_edge_in_hse06_ev": 4.83, "below_conduction_edge_in_hse06_ev": 0.67, "above_valence_edge_in_r2scan_ev": 4.0, "notes_on_hse06": ["Here a carrier lies mainly on the film's atoms beyond the defect's first neighbours at charge 0, in a trap that the film has anyway or that the defect made."]}], "states_in_hse06": [{"charge": "+1", "unpaired_electrons": 0, "lowest_of_the_charges_tried_at_fermi_levels": "below 4.83 eV", "formation_energy_in_r2scan_ev": -4.93, "correction_included_in_hse06_ev": 0.3, "bonds_of_the_added_Na": "O at 2.23, O at 2.24, O at 2.41 Å", "other_minima": [{"uncorrected_energy_over_this_in_hse06_ev": 0.19, "unpaired_electrons": 0}], "unpaired_electrons_tried_in_either_method": [0], "starts": {"HSE06": 2, "r²SCAN": 8}, "largest_force_ev_per_angstrom": 0.033, "relaxed_positions_of_atoms_that_moved_over_0.15_angstrom": {"Zr105": [9.77, 7.81, 0.98], "Na109": [0.46, 6.09, 9.65]}}, {"charge": "0", "unpaired_electrons": 1, "carriers": "some trapped elsewhere in the film", "lowest_of_the_charges_tried_at_fermi_levels": "above 4.83 eV", "formation_energy_in_r2scan_ev": -0.93, "bonds_of_the_added_Na": "O at 2.25, O at 2.25, O at 2.40 Å", "atoms_with_most_spin": [{"atom": "Zr103", "spin": 0.69, "from_the_added_atom_angstrom": 4.5, "bonds": "O at 2.00, O at 2.23, O at 2.23, O at 2.27, O at 2.28, O at 2.29 Å"}], "other_minima": [{"uncorrected_energy_over_this_in_hse06_ev": 0.11, "unpaired_electrons": 1}], "unpaired_electrons_tried_in_either_method": [1], "starts": {"HSE06": 3, "r²SCAN": 22}, "largest_force_ev_per_angstrom": 0.025, "relaxed_positions_of_atoms_that_moved_over_0.15_angstrom": {"O25": [2.36, 4.18, 0.96], "O69": [7.43, 5.05, 1.39], "Zr98": [10.1, 1.88, 1.11], "Zr105": [9.82, 7.81, 0.96], "Na109": [0.47, 6.09, 9.65]}}]}